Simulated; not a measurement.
{"material": "amorphous Ta₀.₇Lu₀.₃O₂.₂ on 4H-SiC", "family": "amorphous insulators on GaN and silicon carbide", "design": {"channel": "4H-SiC", "host": "Ta", "guest": "Lu", "share": 0.3, "nitrogen": 0}, "what": "band alignment of amorphous Ta₀.₇Lu₀.₃O₂.₂ on 4H-SiC(0001)", "method": "The line-up is the mean of 10 stacks in r²SCAN, and the insulator's edges are the median of 6 vibrating cells in dielectric-dependent PBE0. All were quenched with the learned potential PET-MAD. The channel's edges are HSE06's, with spin–orbit coupling. The code is our DFT code, but for the channel's lattice and spin–orbit shift and the permittivity, which are VASP's. The interfaces are abrupt, with no interlayer. A stack has a gap if r²SCAN gives it over 0.3 eV at its one k-point. The others are averaged in, and the barriers are unsound if they are the majority. The optical permittivity is from r²SCAN in VASP.", "check_against_measurements": {"summary": "Barriers for holes were compared with 18 photoemission values from three groups, mostly of simple oxides on GaN. A change of insulator within one group's values was 0.63 eV off, against 1.03 eV for predicting no change, but among the metal oxides alone it was hardly better than predicting no change. Barriers for electrons failed the same check (1.6 eV off, no better than no change), and oxynitrides, the interface's own dipole and the other properties are unchecked.", "properties": {"barrier for holes": {"bar": "missed, with an error in a change of 0.63 eV, where 0.5 was allowed and predicting no change gives 1.03", "least_change_taken_as_resolved": "0.65 eV"}}, "failed": {"barrier for electrons": "an error in a change of 1.63 eV, against a bar of 0.50 and 1.60 for predicting no change"}}, "known_limit": "Against 12 measured cases on GaN and SiC, ten of this method's conduction edges were within about 0.8 eV, as often high as low. MgO's was about 3 eV too low, and that of an oxide of Al and Ti 1.5 eV too high. So a change in the barrier for electrons between insulators was no better than predicting none.", "caveats": ["By our own rule, a cell is partly crystallised if its cations' strongest Bragg peak is over half a perfect crystal's. Glassy ones have 0.15 to 0.4 of it, and some lie between.", "The hybrid's gaps of these glasses can miss those of real films by about 2 eV either way. Silica's is 9.9 eV against a measured 8.9 (Afanas'ev and Stesmans, 2000), and MgO's barriers on GaN are 2.3 eV for holes and 0.1 for electrons, against a measured 1.2 and 2.8 (Supardan and colleagues, 2019)."], "percent_of_stacks_with_a_gap": 100.0, "channel_gap_ev": 3.137, "values": {"electron_barrier_ev": 0.248, "hole_barrier_ev": 2.273, "insulator_gap_ev": 5.658, "density_g_cm3": 7.775, "optical_permittivity": 3.894}, "standard_errors_of_sampling": {"electron_barrier_ev": 0.136, "hole_barrier_ev": 0.132, "insulator_gap_ev": 0.072, "density_g_cm3": 0.068, "optical_permittivity": 0.038}, "partly_crystallised_but_counted_with_the_rest": {"stacks": "0 of 10", "cells_of_the_glass": "0 of 6"}, "definitions": "The barrier for holes is the channel's valence edge less the insulator's, and that for electrons is the insulator's conduction edge less the channel's. By our own rule, the glass's valence edge passes over one filled level for every 20 anions, which in oxides usually puts it 0.2 to 0.7 eV under the highest, and with nitrogen can put it further. Its conduction edge passes over up to as many empty levels that are spread over fewer than ten atoms.", "run_times": ["r²SCAN and HSE06 on the channel's crystal in our DFT code (8 atoms): 8 s on 16 vCPUs (Intel Xeon).", "melt, quench and vibrations of the glass with PET-MAD, 6 runs (96 atoms): 981 to 3,598 s each on 4 vCPUs (AMD EPYC, Intel Xeon).", "r²SCAN relaxation of the glass in our DFT code, 6 runs (96 atoms): 207 to 634 s each on 16 vCPUs (AMD EPYC, Intel Xeon).", "levels of the glass in our DFT code, once with HSE06 and twice with dielectric-dependent PBE0, 6 runs (96 atoms): 291 to 834 s each on 16 vCPUs (AMD EPYC, Intel Xeon).", "melt and quench of the insulator on the channel with PET-MAD, 10 runs (276 atoms): 590 to 1,591 s each on 16 vCPUs (AMD EPYC, Intel Xeon).", "r²SCAN relaxation of the stack in our DFT code, 10 runs (372 atoms): 273 to 892 s each on 16 vCPUs (Intel Xeon)."]}